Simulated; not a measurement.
{"formula": "NiPtZn2", "space_group": "P4/mmm", "property": "plasma frequency and Fermi velocity", "method": {"name": "r²SCAN", "program": "Our DFT code and BoltzTraP2 26.3.1", "known_error": "In our tests on 28 metals, its plasma frequencies missed the measured ones by 13% in the median and were mostly too high, most of all in the magnets Fe and FeSn, at 1.7 and 2.6 times the measured."}, "notes": ["BoltzTraP2 interpolated the bands from 2288 irreducible k-points. The sums over the Fermi surface are at 300 K, without spin–orbit coupling. The plasma frequency is Drude's, unscreened. All electrons are taken to have one mean free path λ, which isn't calculated. Correlations that make electrons heavier are left out."], "caution": "The crystal's structure or ground state is in some doubt; see the notes after the results.", "values": {"plasma_frequency_eV": 6.7, "rms_fermi_velocity_1e5_m_per_s": 8.77, "resistivity_times_mean_free_path_1e-16_ohm_m2": 10.3, "lowest_plasma_frequency_eV": 5.9, "highest_plasma_frequency_eV": 8.07, "resistivity_times_mean_free_path_along_best_axis_1e-16_ohm_m2": 7.34, "resistivity_times_mean_free_path_along_worst_axis_1e-16_ohm_m2": 12.9}, "structure": {"cell": {"a": 3.866, "c": 3.473}, "sites": [["Ni", "1a", 0, 0, 0], ["Pt", "1c", 0.5, 0.5, 0], ["Zn", "2e", 0, 0.5, 0.5]], "relaxed_in": "r²SCAN", "starting_structure": "a calculated one from the Alexandria database"}, "ground_state": {"method": "r²SCAN", "program": "our DFT code", "energy_above_hull_meV_per_atom": 12, "magnetic_order": "none"}, "repeats": [{"of": "a sum over the Fermi surface", "report": ["Fermi surface at 300 K, on the structure that our DFT code relaxed, by BoltzTraP2 on VASP's bands in r²SCAN without spin–orbit coupling.", "The plasma frequency is 6.01 eV in the ab plane and 8.24 along c, with a root mean square of 6.84. The root-mean-square velocity is 8.94 × 10⁵ m/s. On its own k-mesh and at 300 K, this sum has 0.29 states per eV and atom at the Fermi level.", "With one mean free path for all electrons, the resistivity times that path is 12.5 × 10⁻¹⁶ Ω m² in the ab plane and 7.11 along c, with a harmonic mean of 9.99.", "Each run chooses its own uniform k-mesh, which here has 244,224 points, so part of any difference from another run may be the mesh's."], "run_times": {"this_calculation": ["BoltzTraP2, band interpolation and Boltzmann transport, 4 runs (4 atoms, 4 bands): from 7 s (140 irreducible k-points) to 41 s (2,288 irreducible k-points) on 4 vCPUs (AMD EPYC), summing to 67 s.", "BoltzTraP2, band interpolation and Boltzmann transport, 2 runs (4 atoms, 4 bands): 3.1 min (6,156 irreducible k-points) and 30 min (16,875 irreducible k-points) on 32 vCPUs."]}}], "notes_on_the_results": {"notes": ["The plasma frequency is 5.90 eV in the ab plane and 8.07 along c, with a root mean square of 6.70. On their own k-mesh, these sums have 0.29 states per eV and atom at the Fermi level.", "The resistivity times λ is 12.9 × 10⁻¹⁶ Ω m² in the ab plane and 7.34 along c, with a harmonic mean of 10.3.", "The remaining notes are on the crystal's structure and ground state.", "The crystal lies 12 meV per atom above another structure of this formula, one from OQMD in space group I4/mmm."]}, "run_times": {"this_property": ["Our DFT code, r²SCAN single point with band energies, 6 runs (4 atoms, 784 k-points): from 9 s (bands at 140 k-points) to 12 s (bands at 320 k-points) on 4 vCPUs, summing to 63 s.", "Our DFT code, r²SCAN single point with band energies (4 atoms, 784 k-points, bands at 2,288 k-points): 10 s on 16 vCPUs (AMD EPYC).", "BoltzTraP2, band interpolation and Boltzmann transport, 4 runs (4 atoms, 4 bands): from 8 s (140 irreducible k-points) to 38 s (2,288 irreducible k-points) on 4 vCPUs (AMD EPYC), summing to 67 s.", "Together these used 11 vCPU-minutes."]}}